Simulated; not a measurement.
{"formula": "SnP2O6", "space_group": "P2_1/c", "property": "orbital make-up of the electronic states", "method": {"name": "r²SCAN+rVV10, with Löwdin's projections of the states", "program": "our DFT code", "known_error": "In our tests on 61 crystals, our DFT code and VASP agreed within 0.05 eV on a centre and 1 point on a share nine times in ten, but another choice of orbitals often changes a share by 10 to 60% of itself, and typically moves a centre by 0.1 eV, or by 0.3 for an early metal's d and 0.7 for a metal's p."}, "notes": ["Our DFT code projects the states on free atoms' orbitals, made orthogonal by Löwdin's method, and our own script averages over energy, so counts and shares are approximate.", "A shell's centre is the mean energy of the middle 80% of its filled states, over all its element's atoms, and its marks are the means around their 10% and 90% points. Its count includes its share of the bonds, so a formally empty shell has one too.", "Energies are from the valence-band top, and states are counted down to −12 eV, or −17 for Sn 5s. A shell may have gaps between its marks, so its centre is a mean and needn't be a level. Weight in a distant band can pull a mark far out, and the centre too.", "The shares of the highest filled and the lowest empty state are means over any states that are degenerate with them. Those within 0.3 eV can differ, since a flatter band nearby can outweigh that state.", "The rest of the states lies in shells that aren't named, such as most elements' outer s, or in no orbital, as between the atoms.", "These states are calculated without spin–orbit coupling, which would split Sn 5p.", "The remaining notes are on the crystal's structure and ground state.", "The gap in r²SCAN+rVV10 is typically 20 to 30% too narrow, by our tests."], "caution": "Some of these results are doubtful; see the notes after them.", "structure": {"cell": {"a": 5.459, "b": 12.865, "c": 7.387, "beta": 93.21}, "sites": [["Sn", "4e", 0.1204, 0.0637, 0.2295], ["P", "4e", 0.37, 0.6412, 0.9828], ["P", "4e", 0.4668, 0.6463, 0.6013], ["O", "4e", 0.1405, 0.5857, 0.9231], ["O", "4e", 0.2989, 0.555, 0.5744], ["O", "4e", 0.2986, 0.1521, -0.0101], ["O", "4e", 0.2963, 0.7445, 0.5445], ["O", "4e", 0.4717, 0.0935, 0.3673], ["O", "4e", 0.466, 0.162, 0.6865]], "relaxed_in": "r²SCAN+rVV10", "starting_structure": "a calculated one from the Alexandria database"}, "values": {"filled_shells": {"Sn 5s": {"electrons_per_atom": 1.7, "centre_eV": -2.79, "lower_mark_eV": -8.1, "upper_mark_eV": -0.1}, "Sn 5p": {"electrons_per_atom": 1.0, "centre_eV": -3.62, "lower_mark_eV": -7.3, "upper_mark_eV": -0.1}, "P 3p": {"electrons_per_atom": 1.1, "centre_eV": -6.73, "lower_mark_eV": -10.8, "upper_mark_eV": -2.8}, "O 2p": {"electrons_per_atom": 5.0, "centre_eV": -3.96, "lower_mark_eV": -8.4, "upper_mark_eV": -1.7}}, "shares_within_0.3_eV_of_the_valence_band_top_percent": {"Sn 5s": 45, "O 2p": 35, "Sn 5p": 14, "P 3p": 1, "the rest": 4}, "shares_within_0.3_eV_of_the_conduction_band_bottom_percent": {"Sn 5p": 72, "O 2p": 7, "P 3p": 3, "Sn 5s": 1, "the rest": 18}, "shares_of_the_highest_filled_state_percent": {"Sn 5s": 44, "O 2p": 36, "Sn 5p": 15, "P 3p": 1, "the rest": 3}, "shares_of_the_lowest_empty_state_percent": {"Sn 5p": 71, "O 2p": 6, "P 3p": 2, "Sn 5s": 1, "the rest": 20}}, "ground_state": {"method": "r²SCAN+rVV10", "program": "our DFT code", "energy_above_hull_meV_per_atom": 21, "magnetic_order": "none"}, "notes_on_the_results": {"notes": ["What a shell has below the lowest energy that is counted, as in the 2s bands of N, O and F, is left out, so its count can be short. That limit may run through a band here, so the marks and centres of P 3p may depend on it."]}, "run_times": {"this_property": ["Our DFT code, r²SCAN+rVV10 single point with density of states (36 atoms, 60 k-points, 400-point k-mesh for the density of states): 96 s on 16 vCPUs (AMD EPYC)."]}}